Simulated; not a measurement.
{"formula": "Y3ZnN", "space_group": "Pm-3m", "property": "optical response and colour of a metal", "method": {"name": "r²SCAN", "program": "dft", "known_error": "In our tests on 21 metals, its reflectance near 633 nm missed the measured one by 4 percentage points in the median, but by 19 to 28 in copper, TiN and AuAl₂, and in an earlier test by 38 in VN."}, "notes": ["The spectrum is that of independent particles, without local fields or spin–orbit coupling. The free electrons' damping isn't calculated, but taken as 0.1 eV. The transitions between bands are smeared by 0.1 eV, and their lifetimes, which would smooth peaks and dips, are left out.", "A reflectance is a flat surface's at normal incidence, and the colour is that of its mirror reflection in daylight. They and ε are means over polarisations. The film is free-standing and has that mean ε, and the sunlight is AM1.5G. The sphere is far smaller than the wavelength, and a value for a range is a mean over photon energy. The dip is the lowest clear local minimum from 390 to 750 nm, and its place is only rough.", "The lowest plasmon is taken as the first energy at which ε₁ rises through zero with an ε₂ under 2, or under 5 if that zero is sharp. The strongest peak of energy loss can lie far higher. Over 8 eV ε₁ often grazes zero, so the plasmon can be many eV wide, and another zero could have counted. Its energy hasn't been tested against measurement."], "caution": "The crystal's structure or ground state is in some doubt; see the notes after the results.", "values": {"unscreened_plasma_energy_of_free_electrons_eV": 1.72, "lowest_plasmon_eV": 8.55, "interband_onset_eV": null, "reflectance_percent": {"450 nm": 49, "550 nm": 54, "633 nm": 45, "650 nm": 41}, "permittivity_at_633_nm": {"ε1": 19, "ε2": 13}, "dip_in_reflectance": {"wavelength_nm": 690, "reflectance_percent": 37}, "interband_ε2": {"0.5 eV": 29, "0.75 eV": 18, "1 eV": 14, "1.25 eV": 13, "1.5 eV": 11, "2 eV": 17, "3 eV": 12, "5 eV": 6.7}, "colour_CIELAB": {"L*": 77, "a*": -4, "b*": 3, "C*": 5}, "sunlight_absorbed_by_an_opaque_piece_percent": 55, "daylight_through_a_10_nm_film_percent": 21, "absorption_of_a_small_sphere_in_water_um2_per_um3": {"400 to 700 nm": 15, "700 to 1350 nm": 5.7}, "mean_interband_ε2_from_800_to_2500_nm": 16}, "structure": {"cell": {"a": 4.764}, "sites": [["Y", "3c", 0, 0.5, 0.5], ["Zn", "1a", 0, 0, 0], ["N", "1b", 0.5, 0.5, 0.5]], "relaxed_in": "r²SCAN", "starting_structure": "a calculated one from the Alexandria database"}, "ground_state": {"method": "r²SCAN", "program": "dft", "energy_above_hull_meV_per_atom": 54, "magnetic_order": "none"}, "notes_on_the_results": {"notes": ["The mean ε₁ first rises through zero at 0.25 eV, but with an ε₂ of 61 that is too damped to count as a plasmon. The lowest zero that is sharp, or has little loss, is the plasmon at 8.55 eV.", "Up to 8 eV, the mean ε₂ of the transitions between bands has local peaks of 26 at 2.2 eV, 9.4 at 4.1 eV, 6.7 at 5.0 eV and 5.5 at 6.6 eV. It is already over 1 at 0.3 eV, the lowest energy that is looked at, so no onset is given. A clear window, in which it stays under 1 just above the plasmon, is looked for only where the plasmon lies under 5 eV.", "Between 0.5 and 5 eV, a small sphere of it in water absorbs with its most prominent peak at 4.44 eV, where its cross-section for each volume is 80 μm² per μm³ and ε is −1.9 + 5.5i. The sphere's plasmon needs ε₁ near −3.5 and a small ε₂.", "The remaining notes are on the crystal's structure and ground state.", "The crystal lies 54 meV per atom above another structure of this formula, one from Alexandria in space group Pnma."]}, "run_times": {"this_property": ["r²SCAN single point with independent-particle optics (5 atoms, 9×9×9 k-mesh, 47 empty bands): 2.6 min on 4 vCPUs (AMD EPYC)."]}}